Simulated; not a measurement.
{"formula": "BaCrSbO6", "space_group": "P312", "property": "band gap", "method": {"name": "HSE06, without phonons or spin–orbit coupling, but for the values that name the coupling", "program": "dft", "known_error": "In our tests on 44 magnetic insulators of 3d metals, HSE06 missed the measured gap, mostly an edge of absorption, by 0.7 eV on average, and was usually too wide."}, "notes": ["Whether the gap is direct is judged in the zone of the magnetic cell, which is twice as large as the crystal's primitive cell and folds its bands.", "Excitations within a partly filled d shell can absorb light far below this gap.", "That is with the moments along c, and is only an estimate, since a magnet's band edges may be other states in the two methods.", "The remaining notes are on the crystal's structure and ground state.", "r²SCAN+U can choose the wrong magnetic order, or give one to a crystal that really has none."], "structure": {"cell": {"a": 5.184, "c": 5.689}, "sites": [["Ba", "1a", 0, 0, 0], ["Cr", "1d", "1/3", "2/3", 0.5], ["Sb", "1f", "2/3", "1/3", 0.5], ["O", "6l", 0.0158, 0.4114, 0.306]], "relaxed_in": "r²SCAN+U (U = 1 eV on Cr)", "starting_structure": "a calculated one from the Alexandria database"}, "values": {"band_gap_eV": 2.51, "gap_type": "indirect", "least_direct_gap_eV": 2.57, "band_gap_with_spin_orbit_eV": 2.49, "sizes_of_the_largest_moments_within_atomic_spheres_μB": {"Cr": 1.01}}, "ground_state": {"method": "r²SCAN+U", "program": "dft", "energy_above_hull_meV_per_atom": 173, "band_gap_eV": 1.02, "band_gap_with_spin_orbit_eV": 1.01, "magnetic_order": "antiferromagnetic"}, "notes_on_the_results": {"notes": ["The gap with spin–orbit coupling is HSE06's, less the 0.02 eV that the coupling takes from the gap in r²SCAN+U on this structure."]}, "run_times": {"this_property": ["HSE06 single point with band energies (18 atoms, 32 k-points, bands at 1 k-point, spin-polarised): 49 s on 16 vCPUs (AMD EPYC)."]}}